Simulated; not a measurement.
{"formula": "Bi4Te5Se", "space_group": "C2/m", "property": "Seebeck coefficient against doping and temperature", "of": {"carriers": "holes"}, "method": {"name": "Boltzmann equation at a constant relaxation time, on r²SCAN's bands with spin–orbit coupling and without rVV10", "program": "The DFT code and BoltzTraP2 26.3.1", "known_error": "In our tests on six undoped semimetals at 300 K, it had the wrong sign in four, and missed the measured coefficients by 9 to 177 μV/K. In later tests with the DFT code on ScAs and WSi₂, whose bands overlap by over 1 eV, it had the right signs, and missed their small coefficients by up to 7 μV/K. Our only test on a doped crystal whose bands overlap by over 0.1 eV in r²SCAN was Cu₃SbSe₄, which is really a semiconductor, and there it missed measured coefficients by up to 340 μV/K. Our checks add no k-points between the lines that a note describes, so a value can occasionally be off by several times what they show, above all where many bands cross near an edge, as in a supercell."}, "notes": ["Each mass is that of one parabolic band with as many holes and the same conductivity or Seebeck coefficient. Those are of the holes alone, and count the undoped crystal's own among them.", "The values without an axis are for grains of all orientations side by side. In so low a symmetry the axes are the conductivity's principal ones, which are found anew at each doping and temperature.", "While one sign of carrier conducts, the coefficient depends on how the relaxation time changes with energy, and not on its length. The second set of values has scattering in proportion to the density of states, which in doped crystals missed measurements by more, nearly always falling short, and sometimes had the wrong sign. Among undoped semimetals it had the measured sign in CoSi, NbP, NbAs, TaAs and ScAs, but on r²SCAN's bands not in Fe₂VAl.", "Doping only moves the Fermi level in the static crystal's bands, which is crude at 10²¹ per cm³. Phonon drag and polarons are left out, and whether the crystal can be so doped or so heated isn't calculated."], "caution": "Some of these results are doubtful; see the notes after them.", "values": {"net_doping_per_cm3": [1e+18, 1e+19, 1e+20, 1e+21], "seebeck_coefficient_microvolt_per_K": {"300 K": [-15, -14, -9, 28], "600 K": [-27, -27, -21, 23], "900 K": [-46, -45, -40, 4]}, "seebeck_coefficient_with_scattering_by_density_of_states_microvolt_per_K": {"300 K": [-67, -68, -69, -35], "600 K": [-79, -80, -84, -86], "900 K": [-81, -82, -86, -102]}, "seebeck_coefficient_by_axis_microvolt_per_K": {"best conducting": {"300 K": [-19, -18, -17, 11], "600 K": [-32, -31, -28, 2], "900 K": [-48, -48, -45, -14]}, "second": {"300 K": [-16, -15, -6, 35], "600 K": [-33, -32, -25, 28], "900 K": [-56, -55, -50, 3]}, "third": {"300 K": [50, 51, 59, 80], "600 K": [77, 78, 89, 110], "900 K": [66, 68, 78, 109]}}, "conductivity_over_relaxation_time_1e18_per_ohm_m_s": {"300 K": [28, 28, 28, 32], "600 K": [34, 33, 33, 33], "900 K": [41, 40, 39, 37]}, "conductivity_over_relaxation_time_by_axis_1e18_per_ohm_m_s": {"best conducting": {"300 K": [48, 48, 46, 44], "600 K": [54, 54, 52, 48], "900 K": [62, 62, 61, 53]}, "second": {"300 K": [34, 33, 33, 43], "600 K": [42, 42, 41, 43], "900 K": [53, 53, 52, 47]}, "third": {"300 K": [3.5, 3.5, 3.9, 9.1], "600 K": [4.5, 4.6, 4.9, 9.8], "900 K": [6.0, 6.0, 6.2, 10]}}, "undoped_seebeck_coefficient_microvolt_per_K": {"300 K": -15, "600 K": -27, "900 K": -46}, "undoped_seebeck_coefficient_with_scattering_by_density_of_states_microvolt_per_K": {"300 K": -67, "600 K": -79, "900 K": -81}, "undoped_seebeck_coefficient_by_axis_microvolt_per_K": {"best conducting": {"300 K": -19, "600 K": -32, "900 K": -48}, "second": {"300 K": -16, "600 K": -33, "900 K": -56}, "third": {"300 K": 50, "600 K": 77, "900 K": 66}}, "undoped_conductivity_over_relaxation_time_1e18_per_ohm_m_s": {"300 K": 28, "600 K": 34, "900 K": 41}, "undoped_conductivity_over_relaxation_time_by_axis_1e18_per_ohm_m_s": {"best conducting": {"300 K": 48, "600 K": 54, "900 K": 62}, "second": {"300 K": 34, "600 K": 42, "900 K": 53}, "third": {"300 K": 3.5, "600 K": 4.5, "900 K": 5.9}}, "undoped_carriers_of_each_sign_per_cm3": {"300 K": 2.2e+20, "600 K": 3e+20, "900 K": 4.1e+20}, "fermi_level_below_the_valence_band_top_eV": {"300 K": [0.17, 0.17, 0.18, 0.28], "600 K": [0.15, 0.15, 0.16, 0.26], "900 K": [0.12, 0.12, 0.13, 0.23]}, "conductivity_mass_in_electron_masses": {"300 K": [0.66, 0.67, 0.72, 1.0], "600 K": [0.86, 0.86, 0.9, 1.2], "900 K": [1.1, 1.1, 1.2, 1.5]}, "seebeck_mass_in_electron_masses": {"300 K": [1.1, 1.1, 1.3, 2.0], "600 K": [1.3, 1.3, 1.4, 1.7], "900 K": [1.5, 1.5, 1.5, 1.6]}, "highest_power_factor_over_relaxation_time_1e10_W_per_m_K2_s": {"300 K": 2.6, "600 K": null, "900 K": null}, "doping_at_that_power_factor_per_cm3": {"300 K": 1e+21, "600 K": null, "900 K": null}, "seebeck_coefficient_at_that_power_factor_microvolt_per_K": {"300 K": 28, "600 K": null, "900 K": null}, "overlap_of_these_bands_eV": 0.33}, "structure": {"cell": {"a": 19.264, "b": 4.36, "c": 8.583, "beta": 103.84}, "sites": [["Bi", "4i", 0.1726, 0, 0.5785], ["Bi", "4i", 0.484, 0, 0.2442], ["Te", "2a", 0, 0, 0], ["Te", "4i", 0.3309, 0, 0.6853], ["Te", "4i", 0.3305, 0, 0.1561], ["Se", "2c", 0, 0, 0.5]], "relaxed_in": "r²SCAN+rVV10", "starting_structure": "a calculated one from the Alexandria database"}, "ground_state": {"method": "r²SCAN+rVV10", "program": "dft", "energy_above_hull_meV_per_atom": 99, "magnetic_order": "none"}, "notes_on_the_results": {"notes": ["The undoped crystal's own electrons and holes change the coefficient by 10 μV/K or more up to 10²¹ per cm³ at 300 K, up to 10²¹ at 600 K and up to 10²¹ at 900 K, and the second set's often at heavier doping and lower temperature too. Those values, of which some even have their sign reversed, hang on the overlap, and on giving electrons and holes the same relaxation time. r²SCAN can close a real gap. HSE06 gives these bands no gap.", "The bands have an overlap of 0.33 eV, against a gap or overlap of under 0.05 eV without spin–orbit coupling. A narrow gap or an overlap can change much with the method, and these results with it.", "Within 0.3 eV of their top, the valence bands have maxima at the zone-boundary point k = (0, 0, 0.5) (one valley), at the zone-boundary point k = (1, 0, −0.5) (one valley, 0.27 eV lower) and at a point near k = (1, 0.36, 0) (2 valleys, 0.30 eV lower). Here k is in the reciprocal axes of the conventional cell. Valleys with a barrier of under 15 meV between them count as one. Where two bands cross, the interpolation can make the crossing look like a valley.", "The sums count the calculated bands' states within 1.2 eV of the band edges, with BoltzTraP2's limit on the Fermi function's argument (fd._FD_XMAX) set to 60. For the second set, our script finds the mean squared velocity at each energy in bins of 0.005 meV, on up to eight randomly shifted k-meshes.", "BoltzTraP2 interpolated the bands from 2,307 k-points that symmetry leaves distinct, and misses further points near the edges by about 1 meV. The crystal's lattice planes lie up to 9.4 Å apart, so each k-point near a band edge was put on a line of 12 across the zone, at right angles to those planes. As a check, the sums were repeated with lines of half as many, and with a Fourier series that is smoother from one line to the next, and on a coarser mesh of the interpolated bands, each time with other random shifts. That changes the given tables of Seebeck coefficients and conductivities by 3% or less, with a coefficient's size taken as at least 86 μV/K and at most 500. Any that it changes by over 5%, or doesn't give, is null, as is an axis's coefficient wherever its conductivity is. So is any mass or power factor that rests on one, or itself changes by over 10%, or whose best doping isn't settled.", "If the real crystal has a gap, even HSE06 may leave it too narrow or closed, since the structure was relaxed without one, which can move the bonds that set it.", "The undoped values hang on the overlap, and the coefficient above all on the assumption that electrons and holes have the same relaxation time.", "The highest power factor is sought among the dopings of 10¹⁷ to 10²¹ per cm³ that give the coefficient the carriers' own sign, and leave the Fermi level within 0.5 eV of the overlap. At 300 K it is still rising at one of those limits. At 300 K its coefficient is under 100 μV/K in size, so the carriers' own conduction of heat would leave a poor thermoelectric.", "The remaining notes are on the crystal's structure and ground state.", "The ground state's bands, in r²SCAN+rVV10, touch or overlap only slightly, and that functional can close a real gap."]}, "run_times": {"this_property": ["r²SCAN single point (10 atoms, 36 k-points): 9 s on 4 vCPUs (AMD EPYC).", "r²SCAN single point (10 atoms, 288 k-points): 14 s on 16 vCPUs (AMD EPYC).", "r²SCAN single point with band energies, 2 runs (10 atoms, 135 k-points): 12 s (bands at 52 k-points) and 19 s (bands at 196 k-points) on 16 vCPUs (AMD EPYC).", "r²SCAN+SOC single point with band energies, 7 runs (10 atoms, 160 k-points): from 43 s (bands at 40 k-points) to 1.8 min (bands at 133 k-points) on 16 vCPUs, summing to 9.1 min.", "r²SCAN+SOC single point with band energies, 6 runs (10 atoms, 160 k-points): from 2.3 min (bands at 249 k-points) to 5.5 min (bands at 250 k-points) on 16 vCPUs (Intel Xeon), summing to 23 min.", "BoltzTraP2, band interpolation and Boltzmann transport, 2 runs (10 atoms, 10 bands, 2,307 irreducible k-points): 1.9 to 2.2 min each on 16 vCPUs (AMD EPYC).", "BoltzTraP2, band interpolation and Boltzmann transport, 2 runs (10 atoms, 10 bands): 91 s (2,307 irreducible k-points) and 2.5 min (1,738 irreducible k-points) on 4 vCPUs (AMD EPYC).", "BoltzTraP2, band interpolation and search for valleys (10 atoms, 10 bands, 816 irreducible k-points): 30 s on 4 vCPUs (AMD EPYC).", "Together these used 10 vCPU-hours."]}}